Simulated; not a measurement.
{"formula": "Pt3B", "space_group": "P6_322", "property": "relaxed structure and formation energy", "method": {"name": "r²SCAN", "program": "our DFT code", "known_error": "On alloys and other crystals with few anions or none in our tests, it missed measured formation enthalpies by 0.05 eV per atom and volumes by 1.5% on average. Its competing phases and elements may have used one too. Put on one zero, their energies agreed within 0.13 meV per atom in nine of ten, but about one magnetic run in fifty ended in another state."}, "notes": ["A learned potential took the relaxation's first steps, and DFT finished it. No distortion of lower symmetry was looked for, except any that an order of spins or orbitals brings, so the crystal may be unstable against one.", "The values with spin–orbit coupling rest on a further run, with no atom moved. All the others leave it out. In our tests on six compounds, our DFT code and VASP differed by 0.01 eV per atom on average in the coupling's effect on the formation energy.", "The hull is built from a list of measured and predicted phases of these elements, in the same method. Most of those were relaxed by a learned potential and then loosely by DFT, which in a few left the potential's cell as it was.", "In our tests the cohesive energies of 22 transition metals missed by 0.4 eV per atom on average, and a compound carries its elements' errors in proportion.", "The states at the Fermi level are averaged over about 0.1 eV.", "The formation energy is relative to fcc Pt and α-rhombohedral B."], "values": {"formation_energy_eV_per_atom": -0.187, "energy_above_hull_meV_per_atom": 51, "cohesive_energy_eV_per_atom": 5.99, "band_gap_eV": 0.0, "states_at_fermi_level_per_eV_per_atom": 0.32, "unenhanced_sommerfeld_coefficient_mJ_per_K2_per_mol_of_atoms": 0.75, "density_g_per_cm3": 18.13, "volume_Å3_per_atom": 13.65, "magnetic_order": "none", "formation_energy_with_spin_orbit_eV_per_atom": -0.149, "band_gap_with_spin_orbit_eV": 0.0, "states_at_fermi_level_with_spin_orbit_per_eV_per_atom": 0.36, "dimensions_of_bonding": 3, "is_polar": false, "nearest_neighbours_Å": {"Pt–B": 2.12}, "neighbours": {"Pt": "2 B at 2.12 Å (128° apart) and 12 Pt at 2.79 to 3.07 Å", "B": "6 Pt at 2.12 Å [BPt₆ octahedron]"}, "lowest_mixture_of_other_formulas": [{"formula": "Pt2B", "space_group": "Pnnm", "share_of_atoms": 0.562, "formation_energy_eV_per_atom": -0.285, "structure_is_by_analogy": true}, {"formula": "Pt6B", "space_group": "Cc", "share_of_atoms": 0.438, "formation_energy_eV_per_atom": -0.128, "structure_is_from": "our own calculations"}], "energy_above_that_mixture_meV_per_atom": 30}, "structure": {"cell": {"a": 5.078, "c": 4.889}, "sites": [["Pt", "6g", 0.3177, 0, 0], ["B", "2c", "1/3", "2/3", 0.25]], "relaxed_in": "r²SCAN", "before_relaxation": {"source": "a calculated one from the Alexandria database", "space_group": "P6_322", "cell": {"a": 5.163, "c": 4.844}, "sites": [["Pt", "6g", 0.3164, 0, 0], ["B", "2c", "1/3", "2/3", 0.25]]}}, "notes_on_the_results": {"notes": ["The crystal lies 51 meV per atom above another structure of this formula, one built by analogy with a form of Be₃B, in space group P222_1. That structure has a formation energy of −0.238 eV per atom and 13.8 Å³ per atom, and is listed with 8 atoms in its primitive cell. On its own mesh of k-points, that structure's gap is zero in r²SCAN.", "No lower state came from starting with parallel spins."]}, "run_times": {"relaxation_and_ground_state": ["The learned potential PET-MAD, first guess at the structure, which DFT may not use (8 atoms): 14 s on 4 vCPUs (Intel Xeon).", "Our DFT code, r²SCAN single point, 4 runs (8 atoms): from 5 s (7×7×7 k-mesh, light settings) to 10 s (7×7×7 k-mesh, spin-polarised, light settings) on 4 vCPUs, summing to 29 s.", "Our DFT code, r²SCAN single point (8 atoms, 10×10×10 k-mesh): 6 s on 16 vCPUs (AMD EPYC).", "Our DFT code, r²SCAN relaxation (8 atoms, 8×8×8 k-mesh, 6 steps): 6 s on 16 vCPUs (AMD EPYC).", "Our DFT code, r²SCAN relaxation (8 atoms, 10×10×10 k-mesh, 7 steps): 19 s on 4 vCPUs (Intel Xeon 6975P-C).", "Our DFT code, r²SCAN single point with band energies (8 atoms, 8×8×8 k-mesh, bands at 188 k-points): 6 s on 16 vCPUs (AMD EPYC).", "Our DFT code, r²SCAN single point with density of states (8 atoms, 6×6×6 k-mesh, 12×12×12 k-mesh for the density of states): 19 s on 4 vCPUs (Intel Xeon Platinum 8259CL).", "Our DFT code, r²SCAN+SOC single point with density of states (8 atoms, 6×6×6 k-mesh, 12×12×12 k-mesh for the density of states): 26 s on 16 vCPUs (Intel Xeon).", "Together these used 17 vCPU-minutes."]}}